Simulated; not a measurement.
{"formula": "Ba2MgC6O6N6", "space_group": "R-3", "property": "point defect", "of": {"defect": "Ba on Mg's site"}, "method": {"name": "r²SCAN supercell at one k-point, searched from several starting structures in PBEsol, relaxed in VASP, given its energies by single points in our DFT code, corrected for its size, and set against HSE06's band edges", "program": "VASP 6.6.1 for the supercells' structures, with our DFT code for their energies, our DFT code for the band edges and the permittivity, and pydefect 0.10.1 for the correction", "known_error": "This sort of defect wasn't checked systematically, but donors' levels deeper than 0.1 eV were 0.4 eV from measured ones on average, and anion vacancies' 0.6 eV, and localised holes were up to 0.8 eV too deep; formation energies were 0.5 eV off for Schottky and Frenkel pairs, nearly all in halides, and a like calculation of neutral oxygen vacancies was 0.8 eV off. All those tests but the oxygen vacancies' had VASP's energies for the supercells, and not our DFT code's. The cells weren't relaxed again in our DFT code, which would usually change the energies only slightly. A capture's relaxation and emission peak are more sensitive to that."}, "notes": ["Charges from +2 to −2 were calculated, in a supercell of 84 atoms whose images lie 9.9 Å apart. There, at one mean-value k-point, away from Γ, VASP relaxed 16 defect structures with PBEsol, and then, with r²SCAN, the best at each charge that the defect held. A relaxation stops, often at its first step in the second functional, once it is predicted to gain under 4 meV more in the first or 8 meV in the second, and that gain is counted. One that runs out of steps may have up to 50 meV left. The size correction (after Kumagai and Oba) uses a static permittivity of 6.9 to 8.7 by axis.", "An electron that might trap itself beside it wasn't sought. Only the nearest neighbours are listed, so longer bonds may be left out. HSE06 often makes so wide a gap too narrow, by a few tenths of an eV or, in the widest, by over 2 eV, so levels may lie further from one edge or both than is given, and one just inside the true gap may be missed. The edges' error also passes into the formation energies of charged states, and of those with a shallow or localised carrier.", "The remaining notes are on the crystal's structure and ground state.", "The gap in r²SCAN is typically 20 to 30% too narrow, by our tests."], "caution": "Some of these results are doubtful; see the notes after them.", "values": {"host_band_gap_eV": 5.69, "stable_charges": [1, 0], "transition_levels": [{"charges": "+1/0", "above_valence_band_eV": 0.73, "below_conduction_band_eV": 4.96, "kind": "hole localised at the defect"}], "formation_energy_with_fermi_level_at_valence_band_top_eV": {"+1": 0.05, "0": 0.78}, "formation_energy_with_fermi_level_in_mid_gap_eV": 0.78, "growth_for_these_energies": {"chemical_potentials_from_elements_at_0_K_eV": {"Ba": -4.16, "Mg": -3.25}, "in_equilibrium_with": ["elemental C", "solid MgO from the Materials Project", "solid BaCO₃ from the Materials Project", "solid BaC₂O₂N₂ from the Materials Project"]}, "unpaired_electrons": {"+1": 1, "0": 0}, "capture_of_a_carrier": {"charge_before": 1, "captures": "electron", "zero_phonon_line_eV": 4.96, "relaxation_energy_eV": 1.16, "mean_phonon_energy_meV": 110, "huang_rhys_factor": null, "classical_barrier_to_nonradiative_capture_eV": 3.14, "emission_peak_if_radiative_eV": 3.81, "emission_width_at_300_K_eV": 0.85}}, "structure": {"cell": {"a": 6.986, "c": 16.975}, "sites": [["Ba", "6c", 0, 0, 0.216], ["Mg", "3a", 0, 0, 0], ["C", "18f", 0.0583, 0.2121, 0.5896], ["O", "18f", 0.0265, 0.7772, 0.0778], ["N", "18f", 0.0595, 0.219, 0.4101]], "relaxed_in": "r²SCAN", "starting_structure": "a measured one from the Crystallography Open Database"}, "ground_state": {"method": "r²SCAN", "program": "our DFT code", "energy_above_hull_meV_per_atom": 2, "magnetic_order": "none"}, "notes_on_the_results": {"notes": ["Aligned by the mean electrostatic potential, HSE06's valence-band top lies 0.60 eV below r²SCAN's, and its conduction-band bottom 0.37 eV above r²SCAN's, whose gap is 4.73 eV with the supercell's settings. Unless it is said below, a deep level stays put while those edges move, so its depth changes by that edge's shift.", "The formation energies and levels are from single points in our DFT code with r²SCAN, at the same k-point, on the structures that VASP relaxed: the perfect cell's and the defect's at charges of +2, +1 and 0, and also as the trapped hole distorts it. The elements' energies are our DFT code's too, as the chemical potentials are. The structures, the spins, the orbitals that decide which states count and the relaxation that follows a capture are VASP's. So are r²SCAN's own gap and band edges above, and the energy by which the perfect crystal traps a carrier, which therefore compares only roughly with the energies here.", "At the level (+1/0) the hole is localised on a single N (one with 2 Ba and 2 C neighbours). Its energy is taken from the orbital that it empties, in the distorted cell with that orbital filled, since r²SCAN would spread it out, and moves with the valence-band top from r²SCAN to HSE06.", "At a charge of 0, it has 6 O at 2.62 Å, where Mg had 6 O at 2.12 Å. At a charge of +1 the defect has the localised hole. 56% of its orbital is on one N, with 21% in all on two more N nearby. The first N's 2 bonds to C, of 1.35 Å, lengthen by 0.01 Å, and its 2 bonds to Ba, of 2.81 to 3.42 Å, change by between −0.25 and +0.36 Å. The N moves 0.29 Å relative to those neighbours.", "By these energies the crystal can't form from N₂ and O₂ at 1000 K and 1 bar (−1.03 eV for N and −1.10 eV for O), so the growth that needs the least of those gases is taken, whether or not it is the best.", "At a charge of +1 the defect can capture an electron from the conduction-band bottom, which frees 4.96 eV. The atoms then move, by 3.5 amu^½ Å in mass-weighted distance, and give 1.16 eV to phonons, so the emission peaks at 3.81 eV. Of that relaxation, 0.33 eV is the correction for the cell's size, mostly for the ions' polarisation beyond it. The motion and its forces are only those within the cell. By the forces that set off that motion, the phonons' mean energy is 110 meV, and so the Huang–Rhys factor is 11. That makes the band 0.84 eV wide at half its height in the cold, and 0.85 eV at 300 K. The two states' parabolas cross 3.1 eV up, which is the classical barrier to capture without light. Any error in HSE06's gap passes into these energies. Stiff modes rule the phonons' mean energy, and far softer ones the atoms' motion, so that Huang–Rhys factor can't be trusted. The electron is taken from its band's edge, though by this method it first traps itself in this crystal, by 0.45 eV, which would lower the zero-phonon line by as much. In our tests in GaN, this method's emission peaks were 0.15 to 0.9 eV too low.", "By this method a hole also traps itself in the perfect crystal, by 0.55 eV, so no more than the rest of its depth binds it to the defect.", "The supercell's shape and volume were held, and the strain around this Ba reaches its images, so the formation energies may be too high or too low."]}, "run_times": {"this_property": ["Our DFT code, r²SCAN single point (21 atoms, 50 k-points): 9 s on 4 vCPUs (AMD EPYC).", "Our DFT code, HSE06 single point with band energies (21 atoms, 3×3×3 k-mesh, bands at 2 k-points): 35 s on 16 vCPUs (AMD EPYC).", "Our DFT code, r²SCAN single point with band energies (21 atoms, 98 k-points, bands at 4 k-points): 12 s on 4 vCPUs (AMD EPYC).", "Our DFT code, r²SCAN DFPT Γ-point phonons, permittivity and Born charges with their ground state (21 atoms, 50 k-points, further k-points of its own for the field's response): 28 s on 16 vCPUs (AMD EPYC).", "pydefect, finite-size charge corrections, 19 runs: 2 to 5 s each on 4 vCPUs, summing to 56 s.", "Our DFT code, r²SCAN single point, 5 runs (84 atoms, 1 k-point): from 16 s (charged cell) to 75 s on 4 vCPUs (Intel Xeon), summing to 2.9 min.", "Our DFT code, r²SCAN single point with band energies (21 atoms, 98 k-points, bands at 14 k-points): 14 s on 4 vCPUs (Intel Xeon).", "Its runs, timed or not, include those on the perfect crystal, and any on an element, but not those behind its hull of competing phases."]}}